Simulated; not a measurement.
{"formula": "Cd2GeP4", "space_group": "Pnma", "property": "point defect", "of": {"defect": "Se on P's site", "site": ["P", "4c", 0.0992, 0.25, 0.9621]}, "method": {"name": "DD-RSH-CAM supercell at one k-point, with the atoms held where r²SCAN left them after a search in PBEsol, and corrected for its size", "program": "VASP 6.6.1, with our DFT code for the band gap and the permittivities, and pydefect 0.10.1 for the correction", "known_error": "Seventeen donors' levels were 0.19 eV from measured ones on average, but the six deeper than 0.1 eV were 0.4 off and the worst 1.7."}, "notes": ["Only the nearest neighbours are listed, so longer bonds may be left out.", "A shallow level's depth isn't the hybrid's own, since the model takes its mass and permittivity from the study in r²SCAN."], "values": {"host_band_gap_eV": 1.26, "stable_charges": [1, 0], "transition_levels": [{"charges": "+1/0", "above_valence_band_eV": 1.24, "below_conduction_band_eV": 0.02, "kind": "shallow donor"}]}, "structure": {"cell": {"a": 7.056, "b": 7.043, "c": 12.35}, "sites": [["Cd", "8d", 0.0914, 0.0185, 0.1331], ["Ge", "4c", 0.418, 0.25, 0.9206], ["P", "4c", 0.0959, 0.25, 0.4168], ["P", "4c", 0.0992, 0.25, 0.9621], ["P", "8d", 0.0433, 0.5151, 0.6708]], "relaxed_in": "r²SCAN", "starting_structure": "a guess, made by putting other elements into another crystal's structure, and relaxing or resizing it with learned potentials"}, "ground_state": {"method": "r²SCAN", "program": "our DFT code", "energy_above_hull_meV_per_atom": 31, "magnetic_order": "none"}, "notes_on_the_results": {"notes": ["Charges from +1 to −1 were calculated, in a supercell of 56 atoms whose images lie 10.0 Å apart. There, at one mean-value k-point, away from Γ, VASP relaxed 14 defect structures with PBEsol, and then, with r²SCAN, the best at each charge that the defect held. A relaxation stops, often at its first step in the second functional, once it is predicted to gain under 4 meV more in the first or 8 meV in the second, and that gain is counted. One that runs out of steps may have up to 50 meV left. The size correction (after Kumagai and Oba) uses a static permittivity of 13.5 to 15.4 by axis. Of three sites it is on the one that is lowest at a charge of +1, by 0.55 and 1.02 eV in PBEsol. Its other charges were started only there, and on another site its levels may differ.", "VASP then ran DD-RSH-CAM on three of the defect's structures and on the perfect cell, with the atoms held. Those are the states that were stable in r²SCAN or might become so, and the hybrid hasn't tested any other charge. The valence-band top is the perfect cell's highest level, moved by r²SCAN's step from its k-point to the true top, and the gap of 1.3 eV is DD-RSH-CAM's by our DFT code. DD-RSH-CAM's share of exact exchange falls from 100% at short range to 9% at long range, which is the inverse of the crystal's electronic permittivity, and is half way between at 0.4 Å.", "As the Fermi level rises through the gap, the defect's charge goes from +1 to 0. (+1/0) is shallow: no deeper state of its electron was found, and a hydrogen-like model with a calculated band mass of 0.37 free-electron masses binds it by roughly 0.024 eV. No negative state was found to be stable in the gap (though the crossing (+1/−1) lies only 0.09 eV inside the conduction band).", "Counting from the valence-band top, the study from r²SCAN's energies, in HSE06's gap of 1.3 eV, has (+1/0) shallow, about 0.024 eV from the conduction-band bottom by a hydrogen-like model.", "At a charge of +1, it has 1 Ge at 2.42 Å and 4 Cd at 2.77 to 2.85 Å, where P had 1 Ge at 2.31 Å and 4 Cd at 2.60 to 2.67 Å.", "At a charge of −1 the extra electrons spread widely from each of the search's usual starting structures that settled in PBEsol, whose conduction band lies too low. So four distorted starting structures were relaxed again at a k-point where that band lies 0.21 eV higher. The lowest structure that kept those electrons localised was relaxed in r²SCAN at the usual k-point, and kept them there too.", "The remaining notes are on the crystal's structure and ground state.", "At its size, the gap in r²SCAN is typically 20 to 40% too narrow, by our tests, and can be under half the real one."]}, "run_times": {"this_property": ["Our DFT code, r²SCAN DFPT permittivity and Born charges with their ground state (28 atoms, 48 k-points, 320-point k-mesh for the density and further k-points of its own for the field's response): 7.1 min on 16 vCPUs (AMD EPYC).", "Our DFT code, RPA@r²SCAN dielectric matrix at one q-point with its ground state (28 atoms, 2 k-points, 2,561 empty bands, 100 eV screening cutoff): 3.1 min on 16 vCPUs (AMD EPYC).", "Our DFT code, DD-RSH-CAM single point (28 atoms, 24 k-points): 3.2 min on 32 vCPUs (AMD EPYC).", "Our DFT code, DD-RSH-CAM's screened stand-in single point with band energies (28 atoms, 24 k-points, bands at 6 k-points): 5.1 min on 32 vCPUs (AMD EPYC).", "Our DFT code, r²SCAN single point (28 atoms, 18 k-points): 19 s on 4 vCPUs (AMD EPYC).", "Our DFT code, HSE06 single point with band energies (28 atoms, 24 k-points, bands at 6 k-points): 4.4 min on 32 vCPUs (AMD EPYC).", "Our DFT code, r²SCAN single point with band energies (28 atoms, 32 k-points, bands at 4 k-points): 36 s on 4 vCPUs (AMD EPYC).", "Our DFT code, r²SCAN DFPT Γ-point phonons, permittivity and Born charges with their ground state (28 atoms, 48 k-points, 320-point k-mesh for the density and further k-points of its own for the field's response): 7.6 min on 16 vCPUs (AMD EPYC).", "pydefect, finite-size charge corrections, 16 runs: 2 s each on 4 vCPUs (Intel Xeon), summing to 32 s.", "Its runs, timed or not, include those on the perfect crystal, and the semilocal search for the defect's structures."]}}